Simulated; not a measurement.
{"formula": "ZrPd2Pt5", "space_group": "I4/mmm", "property": "surface energy and work function", "of": {"face": "(1 0 1)", "terminations": ["half a plane of Pt, with Pt at 0.48 Å and Pt at 0.96 Å beneath it as cut", "half a plane of Pt, with Pd at 0.47 Å, Pt at 0.97 Å and Zr at 1.45 Å beneath it as cut"]}, "method": {"name": "r²SCAN on a slab", "program": "dft", "known_error": "In our r²SCAN tests, work functions were 0.2 eV too low on average and up to 0.7 (37 faces of 16 crystals), and five elements' mean surface energies within 21% of measurement; compounds' are untested."}, "notes": ["The surface stress is rough: in our test on one face of a metal, it went from 0.8 to 1.9 N/m with the mesh and the thickness.", "The cut leaves half of one plane on each side, and a face that ends in a whole plane can have very different values.", "The cut breaks 21.5 Pt–Pt (2.80 to 2.82 Å), 15.4 Pd–Pt (2.78 to 2.85 Å), 12.3 Zr–Pt (2.80 to 2.82 Å) and 6.1 Pd–Pd (2.82 Å) bonds per nm², for the two new faces together.", "The slab's two sides differ, so its energy and stress are their means, and any pair of numbers is in the order of the terminations.", "The slab is bare and stoichiometric. A learned potential (PET-OMat) chose its cut and starting positions, from which r²SCAN relaxed it, with its middle held. A reconstruction may have been missed, and no other thickness was tried.", "The values leave out spin–orbit coupling."], "structure": {"cell": {"a": 3.989, "c": 15.823}, "sites": [["Zr", "2a", 0, 0, 0], ["Pd", "4e", 0, 0, 0.2535], ["Pt", "2b", 0, 0, 0.5], ["Pt", "8g", 0, 0.5, 0.1245]], "relaxed_in": "r²SCAN", "starting_structure": "a guess, made by putting other elements into another crystal's structure, and relaxing or resizing it with learned potentials", "slab": {"atoms": 48, "thickness_A": 11.6, "surface_cell": {"a": 7.98, "b": 8.4, "gamma": 103.7}}}, "values": {"mean_surface_energy_J_per_m2": 2.11, "work_function_eV": [5.25, 4.9], "mean_tensile_surface_stress_averaged_over_directions_N_per_m": 2.4, "outer_atoms_move_out_from_slab_middle_A": [{"Pt": -0.24}, {"Pt": -0.32}]}, "ground_state": {"method": "r²SCAN", "program": "dft", "energy_above_hull_meV_per_atom": 0, "magnetic_order": "none"}, "notes_on_the_results": {"notes": ["Another cut of this face gives 2.13 J/m², as the mean of its two sides.", "Another cut of this face gives 2.15 J/m²."]}, "run_times": {"this_property": ["The learned potential PET-OMat, first guess at the structure, which DFT may not use (8 atoms): 12 s on 4 vCPUs (Intel Xeon).", "The learned potential PET-OMat, screening and relaxations of candidate slabs, 3 runs (at most 112 atoms): from 24 s (1 face) to 2.9 min (14 faces) on 16 vCPUs, summing to 3.8 min.", "r²SCAN relaxation in a fixed cell, 5 runs (cell with vacuum): from 23 s (16 atoms, 100 k-points, 4 steps) to 3.5 min (48 atoms, 25 k-points, 5 steps) on 16 vCPUs, summing to 8.2 min.", "r²SCAN single point, 6 runs: from 52 s (24 atoms, 98 k-points, cell with vacuum) to 3.2 min (48 atoms, 49 k-points, cell with vacuum) on 16 vCPUs, summing to 10 min.", "r²SCAN single point, 3 runs: from 86 s (8 atoms, 1,764 k-points) to 2.5 min (8 atoms, 1,666 k-points) on 4 vCPUs (Intel Xeon), summing to 5.8 min.", "Together these used 6.4 vCPU-hours.", "These runs were for 5 cuts of its faces together."]}}